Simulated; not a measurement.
{"formula": "La2CoPdO6", "space_group": "P2_1/c", "property": "Bader charges", "method": {"name": "r²SCAN+U (U = 2.3 eV on Co), with Bader's analysis of the density", "program": "our DFT code", "known_error": "In our tests on over 100 crystals, our DFT code's and VASP's mean charges of an element differed by 0.01 e in the median, and by about 0.3 e at most, in perchlorates, where our DFT code's match a calculation with all the electrons."}, "notes": ["A Bader charge is not an oxidation state: in a salt it's usually smaller, and in an alloy it also counts how the atoms share the space.", "Our own script averages the atoms' charges, and gives any maximum of the density on a bond between two like atoms of a non-metal or metalloid to those atoms.", "The remaining notes are on the crystal's structure and ground state.", "In our tests on oxides, the gap in r²SCAN with a U missed measured ones by 0.5 eV on average, and was about as often too wide as too narrow.", "r²SCAN+U can choose the wrong magnetic order, or give one to a crystal that really has none."], "structure": {"cell": {"a": 5.567, "b": 5.666, "c": 9.663, "beta": 125.21}, "sites": [["La", "4e", 0.24, 0.0439, 0.7501], ["Co", "2a", 0, 0, 0], ["Pd", "2d", 0.5, 0, 0.5], ["O", "4e", 0.1654, 0.2054, 0.4561], ["O", "4e", 0.2484, 0.7121, 0.4537], ["O", "4e", 0.336, 0.0214, 0.2518]], "relaxed_in": "r²SCAN+U (U = 2.3 eV on Co)", "starting_structure": "a calculated one from the Alexandria database"}, "values": {"mean_charges_e": {"La": 2.17, "Co": 1.44, "Pd": 1.4, "O": -1.2}, "mean_basin_volumes_Å3": {"La": 17.5, "Co": 8.4, "Pd": 10.8, "O": 11.7}}, "ground_state": {"method": "r²SCAN+U", "program": "our DFT code", "energy_above_hull_meV_per_atom": 0, "magnetic_order": "antiferromagnetic"}, "run_times": {"this_property": ["Our DFT code, r²SCAN+U single point with Bader charges (40 atoms, 80 k-points, spin-polarised): 78 s on 16 vCPUs (AMD EPYC)."]}}